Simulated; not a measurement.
{"formula": "C22H29BO4", "space_group": "P1", "property": "orbital make-up of the electronic states", "method": {"name": "r²SCAN+rVV10, with Löwdin's projections of the states", "program": "our DFT code", "known_error": "In our tests on 61 crystals, our DFT code and VASP agreed within 0.05 eV on a centre and 1 point on a share nine times in ten, but another choice of orbitals often changes a share by 10 to 60% of itself, and typically moves a centre by 0.1 eV, or by 0.3 for an early metal's d and 0.7 for a metal's p."}, "notes": ["Our DFT code projects the states on free atoms' orbitals, made orthogonal by Löwdin's method, and our own script averages over energy, so counts and shares are approximate.", "A shell's centre is the mean energy of the middle 80% of its filled states, over all its element's atoms, and its marks are the means around their 10% and 90% points. Its count includes its share of the bonds, so a formally empty shell has one too.", "What a shell has below the lowest energy that is counted, as in the 2s bands of N, O and F, is left out, so its count can be short.", "Energies are from the valence-band top, and states are counted down to −12 eV. A shell may have gaps between its marks, so its centre is a mean and needn't be a level. Weight in a distant band can pull a mark far out, and the centre too.", "The shares of the highest filled and the lowest empty state are means over any states that are degenerate with them. Those within 0.3 eV can differ, since a flatter band nearby can outweigh that state.", "The rest of the states lies in shells that aren't named, such as most elements' outer s, or in no orbital, as between the atoms.", "The remaining notes are on the crystal's structure and ground state.", "In a crystal of molecules, the gap in r²SCAN+rVV10 was typically 35 to 45% narrower than by G₀W₀ in our tests."], "values": {"filled_shells": {"C 2p": {"electrons_per_atom": 2.9, "centre_eV": -4.71, "lower_mark_eV": -8.7, "upper_mark_eV": -1.7}, "H 1s": {"electrons_per_atom": 0.7, "centre_eV": -5.05, "lower_mark_eV": -9.3, "upper_mark_eV": -2.8}, "B 2p": {"electrons_per_atom": 1.2, "centre_eV": -4.82, "lower_mark_eV": -8.8, "upper_mark_eV": -2.0}, "O 2p": {"electrons_per_atom": 4.6, "centre_eV": -4.2, "lower_mark_eV": -8.5, "upper_mark_eV": -1.4}}, "shares_within_0.3_eV_of_the_valence_band_top_percent": {"C 2p": 97, "O 2p": 1, "B 2p": 1, "the rest": 1}, "shares_within_0.3_eV_of_the_conduction_band_bottom_percent": {"C 2p": 93, "B 2p": 1, "H 1s": 1, "O 2p": 1, "the rest": 4}, "shares_of_the_highest_filled_state_percent": {"C 2p": 97, "O 2p": 1, "B 2p": 1, "the rest": 1}, "shares_of_the_lowest_empty_state_percent": {"C 2p": 92, "B 2p": 1, "H 1s": 1, "O 2p": 1, "the rest": 4}}, "structure": {"cell": {"a": 6.132, "b": 9.086, "c": 10.064, "alpha": 69.05, "beta": 74.21, "gamma": 71.61}, "sites": [["C", "1a", 0, 0, 0], ["C", "1a", -0.0023, 0.2144, 0.3097], ["C", "1a", 0.0307, 0.7682, 0.2227], ["C", "1a", 0.0537, 0.5297, 0.4541], ["C", "1a", 0.1047, 0.0906, 0.8713], ["C", "1a", 0.1165, 0.103, 0.4424], ["C", "1a", 0.1351, 0.865, 0.0911], ["C", "1a", 0.161, 0.6343, 0.3105], ["C", "1a", 0.1696, 0.2361, 0.1671], ["C", "1a", 0.1672, 0.6384, 0.8822], ["C", "1a", 0.197, 0.4945, 0.5706], ["C", "1a", 0.3237, 0.968, 0.4116], ["C", "1a", 0.3498, 0.0514, 0.8287], ["C", "1a", 0.383, 0.8245, 0.0473], ["C", "1a", 0.4059, 0.5273, 0.8574], ["C", "1a", 0.4067, 0.593, 0.2636], ["C", "1a", 0.4863, 0.9212, 0.915], ["C", "1a", 0.5139, 0.6854, 0.1374], ["C", "1a", 0.686, 0.5169, 0.6416], ["C", "1a", 0.7892, 0.1669, 0.2995], ["C", "1a", 0.8006, 0.6172, 0.5018], ["C", "1a", 0.9449, 0.0346, 0.5741], ["H", "1a", -0.0016, 0.1908, 0.8008], ["H", "1a", 0.0339, 0.9767, 0.6667], ["H", "1a", 0.0562, 0.6417, 0.8123], ["H", "1a", 0.0838, 0.5962, 0.9948], ["H", "1a", 0.0791, 0.3274, 0.082], ["H", "1a", 0.1142, 0.4285, 0.6763], ["H", "1a", 0.1818, 0.7613, 0.8618], ["H", "1a", 0.2125, 0.6081, 0.5776], ["H", "1a", 0.2378, 0.1236, 0.1373], ["H", "1a", 0.2682, 0.8851, 0.3784], ["H", "1a", 0.3154, 0.2771, 0.1727], ["H", "1a", 0.3721, 0.4194, 0.5481], ["H", "1a", 0.4003, 0.4104, 0.8532], ["H", "1a", 0.3964, 0.8992, 0.51], ["H", "1a", 0.4288, 0.124, 0.7265], ["H", "1a", 0.4597, 0.0146, 0.3264], ["H", "1a", 0.5052, 0.5062, 0.9406], ["H", "1a", 0.5146, 0.487, 0.3282], ["H", "1a", 0.6749, 0.89, 0.8821], ["H", "1a", 0.6501, 0.173, 0.393], ["H", "1a", 0.7025, 0.6511, 0.1058], ["H", "1a", 0.6926, 0.6398, 0.4224], ["H", "1a", 0.7202, 0.2483, 0.2023], ["H", "1a", 0.7914, 0.7352, 0.5114], ["H", "1a", 0.7963, 0.1307, 0.5992], ["H", "1a", 0.8111, 0.0298, 0.0324], ["H", "1a", 0.8424, 0.0435, 0.2913], ["H", "1a", 0.842, 0.8032, 0.2516], ["H", "1a", 0.8821, 0.9438, 0.5572], ["B", "1a", 0.0532, 0.368, 0.4274], ["O", "1a", 0.1959, 0.2184, 0.478], ["O", "1a", 0.5337, 0.6091, 0.7205], ["O", "1a", 0.7239, 0.3699, 0.6767], ["O", "1a", 0.9168, 0.3714, 0.3381]], "relaxed_in": "r²SCAN+rVV10", "starting_structure": "a measured one from the Crystallography Open Database"}, "ground_state": {"method": "r²SCAN+rVV10", "program": "our DFT code", "energy_above_hull_meV_per_atom": 133, "magnetic_order": "none"}, "run_times": {"this_property": ["Our DFT code, r²SCAN+rVV10 single point with density of states (56 atoms, 45 k-points, 420-point k-mesh for the density of states): 5.1 min on 16 vCPUs (Intel Xeon)."]}}